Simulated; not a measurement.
{"material": "amorphous Sn₇₂Ge₁₉In₉ oxide", "family": "amorphous oxide semiconductors", "design": {"base": "Sn", "second": "Ge", "second_percent": 19, "third": "In", "third_percent": 9, "fourth": null, "fourth_percent": 0}, "nominal_atomic_percent": {"Ge": 6.43, "In": 3.05, "O": 66.16, "Sn": 24.37}, "method": "The learned potential PET-MAD-S 1.6 cooled 6 melts of about 100 atoms (starting temperature 3100 to 3800 K) at 67 to 250 K/ps, with its pressure corrected to DFT's, to 45% of their starting temperature, and then to 300 K in a few ps. r²SCAN+rVV10 then relaxed each glass's atoms and volume at 0 K. Springs kept the hot anions from pairing. So fast a quench leaves more disorder than a real glass has, and the composition may really crystallise or unmix. VASP then calculated the cells in r²SCAN+rVV10 at one k-point, without spin. A cell counts as relaxed if no force is over 0.15 eV/Å. A learned potential proposes how the ions follow a strain or a field, and directions in which it slides are pinned. That can leave one cell's modulus a fifth too high. The moduli are Voigt's averages, an upper bound. Neighbours are counted within 1.32 times the cation's usual distance to its three nearest anions, and their means are over the cations. The mean bond length averages each kind of bond's median. The formation energy is from the elements' crystals and molecules, whose runs had their own cutoff and k-meshes, with no correction. The electrons' responses are plain r²SCAN's. ε∞ is from our DFT code, by perturbation theory on a 3×3×3 mesh, with the cells as VASP had relaxed them. The ions' part of κ is VASP's, with Born charges from a finite field at one k-point. The spectrum is VASP's, of independent electrons on a 3×3×3 mesh, with the empty bands raised by HSE06's shift. Tauc's line is fitted where α is 30,000 to 200,000 per cm, and no gap is given where it ends well below the cells' lowest transitions. The index is at 633 nm, from our DFT code's ε∞, with that spectrum's dispersion.", "check_against_measurements": {"summary": "Against measurements on dense films and bulk glasses of oxides and oxynitrides, this method's mean error, and its root-mean-square error in a change, were: density 1% low and 5% (45 cases); Young's modulus 18% low and 21% (29 cases); index 1% high and 3% (34 cases); dielectric constant κ 3% low and 37% (76 cases); Tauc gap 13% low and 23% (31 cases, and 1 with no value). Over amorphous materials of all sorts, they were 1% high and 2% for 50 bond lengths, and 1% high and 13% for 53 coordination numbers. No formation energy or thermal conductivity was compared. Those cases had ε∞ from VASP's finite field at one k-point, so the index and κ with our DFT code's ε∞ haven't been compared with measurements.", "properties": {"density": {"bar": "met", "least_change_taken_as_resolved": "12%"}, "Young's modulus": {"bar": "missed, with an error in a change of 21% (23% among films), against a bar of 11% and 64% for predicting no change", "least_change_taken_as_resolved": "26%"}, "refractive index": {"bar": "missed, with an error in a change of 4.1% among films, against a bar of 3.5% and 19% for predicting no change", "least_change_taken_as_resolved": "7%"}, "dielectric constant κ": {"bar": "missed, with an error in a change of 37% (45% among films), against a bar of 15% and 90% for predicting no change", "least_change_taken_as_resolved": "57%"}, "mean bond length": {"bar": "missed, with an error in a change of 2.7% among films, against a bar of 2% and 22% for predicting no change", "least_change_taken_as_resolved": "4%"}, "mean coordination number": {"bar": "missed, with an error in a change of 13% (15% among films), against a bar of 10% and 69% for predicting no change", "least_change_taken_as_resolved": "17%"}}}, "density_g_per_cm3": {"mean": 6.188, "standard_error": 0.062, "cells": 6}, "youngs_modulus_gpa": {"mean": 112.241, "standard_error": 4.917, "cells": 6}, "refractive_index": {"mean": 2.08, "standard_error": 0.016, "cells": 4}, "static_dielectric_constant": {"mean": 14.073, "standard_error": 0.327, "cells": 4}, "mean_coordination": {"mean": 5.686, "standard_error": 0.045, "cells": 6}, "mean_bond_length_angstrom": {"mean": 2.039, "standard_error": 0.006, "cells": 6}, "formation_energy_ev_per_atom": {"mean": -1.727, "standard_error": 0.005, "cells": 6}, "reuss_lower_bound_on_youngs_modulus_gpa": 100.275, "neighbours": {"Ge": {"O": {"number": 4.59, "median_distance_angstrom": 1.801}}, "In": {"O": {"number": 6.056, "median_distance_angstrom": 2.18}}, "O": {"Ge": {"number": 0.449, "median_distance_angstrom": 1.801}, "In": {"number": 0.273, "median_distance_angstrom": 2.18}, "Sn": {"number": 2.185, "median_distance_angstrom": 2.07}}, "Sn": {"O": {"number": 5.932, "median_distance_angstrom": 2.07}}}, "notes_on_the_results": {"remarks": ["1 of the 6 melts showed Bragg peaks at first, and ended amorphous only when cooled again, faster.", "HSE06's highest filled and lowest empty levels at Γ, which may be a defect's, lie 2.33, 2.21, 2.51, 2.33 eV apart in the cells. It puts the six levels on each side of the gap 1.14 eV further apart, on average, than r²SCAN does.", "No Tauc gap is given, since the fitted line ends below the cells' lowest transitions.", "The cells' own indices are 2.127, 2.072, 2.055, 2.067, and those cells' mean density is 6.192 g/cm³."]}, "run_times": ["r²SCAN response to a field in our DFT code, 4 runs (100 to 101 atoms): 27 to 46 s each on one H100."]}